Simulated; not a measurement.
{"formula": "MnPd6Ga5", "space_group": "Cmmm", "property": "magnetic ground state among collinear orders", "method": {"name": "r²SCAN", "program": "dft", "known_error": "On metals of V to Ni other than oxides and halides in our tests, it told rightly whether a magnet has a net moment or is an antiferromagnet in 82 of 96, made strong magnets' net moments 14% too large on average, and gave moments to 13 of 22 that have no magnetic order. Its competing phases and elements may have used any of our builds. Put on one zero, their energies agreed within 0.13 meV per atom in nine of ten, but about one magnetic run in fifty ended in another state."}, "notes": ["The moments are spins alone, and a site's is that within a sphere whose radius is about 0.4 of its atom's shortest bond.", "A label such as Pd1 counts that element's sites, in the structure's order.", "Moments that are too large can reverse the polarisation's sign, as they do in iron.", "In our tests r²SCAN made most magnetic metals' net moments too large, a few by over half. A weak moment can be several times too large, and even a large one may not be real."], "caution": "Some of these results are doubtful; see the notes after them.", "structure": {"cell": {"a": 4.345, "b": 13.055, "c": 6.161}, "sites": [["Mn", "2a", 0, 0, 0], ["Pd", "4l", 0, 0.5, 0.2617], ["Pd", "8n", 0, 0.172, 0.2506], ["Ga", "2d", 0, 0, 0.5], ["Ga", "4i", 0, 0.3404, 0], ["Ga", "4j", 0, 0.3346, 0.5]], "relaxed_in": "r²SCAN", "starting_structure": "a calculated one from the Alexandria database"}, "values": {"magnetic_order": "ferromagnetic", "kind_of_order_is_decided_in_this_method": true, "net_moment_μB_per_formula_unit": 4.38, "magnetisation_T": 0.29, "site_moments_μB": {"Mn": 4.17, "Pd1": 0.07}, "spin_polarisation_at_fermi_level_percent": -2, "list_of_orders": [{"order": "parallel spins", "energy_meV_per_magnetic_atom": 0}, {"order": "spins opposed in none of the Mn–Mn pairs at 4.32 Å, all at 6.24 Å and all at 6.83 Å", "energy_meV_per_magnetic_atom": 5.5}, {"order": "spins opposed in all of the Mn–Mn pairs at 4.32 Å, all at 6.24 Å and half at 6.83 Å", "energy_meV_per_magnetic_atom": 14.3}, {"order": "spins opposed in none of the Mn–Mn pairs at 4.32 Å, half at 6.24 Å and all at 6.83 Å", "energy_meV_per_magnetic_atom": 18.3}]}, "ground_state": {"method": "r²SCAN", "program": "dft", "energy_above_hull_meV_per_atom": 65}, "notes_on_the_results": {"notes": ["By their coarse meshes of k-points, the list's energies can be several meV off.", "The polarisation is averaged over about 0.1 eV, and is negative since it favours the minority spin.", "This is the lowest state found from seven collinear starts. The list's distances and energies, per Mn, are from rougher runs with fewer k-points, on the structure relaxed from parallel spins. With the two compared states relaxed and with the full k-points, the best other state lies 4.6 meV per Mn higher. The list leaves out further states, from +21 up."]}}